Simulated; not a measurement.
{"formula": "LiAgIn2S4", "space_group": "I-4", "property": "band gap", "method": {"name": "HSE06, without phonons or spin–orbit coupling, but for the values that name the coupling", "program": "dft", "known_error": "In our tests on 80 compounds of Cu or Ag, HSE06 missed the measured gap by 0.35 eV on average, and was usually too narrow."}, "values": {"band_gap_eV": 2.37, "gap_type": "direct", "valence_top_at": "Γ", "conduction_bottom_at": "Γ", "least_direct_gap_eV": 2.37, "band_gap_with_spin_orbit_eV": 2.35}, "structure": {"cell": {"a": 5.807, "c": 11.26}, "sites": [["Li", "2a", 0, 0, 0], ["Ag", "2c", 0, 0.5, 0.25], ["In", "2b", 0, 0, 0.5], ["In", "2d", 0, 0.5, 0.75], ["S", "8g", 0.2416, 0.254, 0.8791]], "relaxed_in": "r²SCAN", "starting_structure": "a calculated one, made by putting other elements into a structure from the Materials Project or the Crystallography Open Database and relaxing it with the learned potential PET-OMat"}, "ground_state": {"method": "r²SCAN", "program": "dft", "energy_above_hull_meV_per_atom": 0, "band_gap_eV": 1.75, "magnetic_order": "none"}, "notes_on_the_results": {"notes": ["The gap with spin–orbit coupling is HSE06's, less the 0.02 eV that the coupling takes from the gap in r²SCAN on this structure."]}, "run_times": {"this_property": ["HSE06 single point (8 atoms, 4×4×4 k-mesh): 23 s on 16 vCPUs (Intel Xeon).", "r²SCAN+SOC single point with band energies (8 atoms, 4×4×4 k-mesh, with a search for the band edges over many further k-points): 13 s on 16 vCPUs (AMD EPYC).", "Together these used 9.6 vCPU-minutes.", "Of these, the runs added for a study of the band edges with spin–orbit coupling (methods run: r²SCAN+SOC) used 3.5 vCPU-minutes.", "A calculation may also rest on runs that weren't added for it."]}}